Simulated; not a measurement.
{"series": "Al0.75Sc0.25N with 3 X on cation sites and 1 cation vacancy, in a cell of 48 formula units, as a film at +2% strain", "what_changes": "the element X", "about": "These values are gathered from the members' own records, and the series may have further members that aren't given here. A pair of members is compared in the methods that have both. The methods disagree on it if two put it in opposite orders, each by more than any stated margin, and it's otherwise too close to tell if one is within that margin. Signs are counted likewise. A percentage is null where the mean size is within the margin. Agreement between methods doesn't show that they're right.", "quantities": [{"quantity": "the wurtzite phase's gap, in eV", "methods_and_checks": ["DFT, from structures that the learned potential PET-MAD proposed. Each semilocal functional has its own relaxations, and any other method is a single point on those of r²SCAN+rVV10. A film is a bulk cell, strained from its own composition's stress-free wurtzite phase. The gap counts a defect's level. The nearest checks against measurements follow. The HSE06 gap, against AlScN, AlBN, AlYN and ZnMgO films: 12% off on 13 values (mark 10%); the changes are 39% off; 7 of 8 go the right way. This missed our marks."], "members": [{"member": "Hf", "note": "The wurtzite phase isn't kept in LDA.", "r²SCAN+rVV10": 2.8, "r²SCAN": 2.82, "PBEsol": 2.41, "HSE06": 3.64}, {"member": "Zr", "r²SCAN+rVV10": 2.72, "r²SCAN": 2.73, "PBEsol": 2.34, "LDA": 2.31, "HSE06": 3.54}, {"member": "Si", "r²SCAN+rVV10": 3.05, "r²SCAN": 3.07, "PBEsol": 2.64, "LDA": 2.61, "HSE06": 3.93}], "agreement": {"margin": 0.03, "all methods": {"on_each_member's_sign": {"agree": 3, "disagree": 0}, "on_each_pair's_order": {"agree": 3, "disagree": 0}}, "r²SCAN against r²SCAN+rVV10": {"on_each_member's_sign": {"agree": 3, "disagree": 0}, "on_each_pair's_order": {"agree": 3, "disagree": 0}, "mean_difference": 0.0167, "mean_absolute_difference_as_percent_of_the_mean_size": 0.6, "mean_absolute_difference_in_changes_between_members_as_percent_of_their_mean_size": 3.0}, "PBEsol against r²SCAN+rVV10": {"on_each_member's_sign": {"agree": 3, "disagree": 0}, "on_each_pair's_order": {"agree": 3, "disagree": 0}, "mean_difference": -0.393, "mean_absolute_difference_as_percent_of_the_mean_size": 13.8, "mean_absolute_difference_in_changes_between_members_as_percent_of_their_mean_size": 9.1}, "HSE06 against r²SCAN+rVV10": {"on_each_member's_sign": {"agree": 3, "disagree": 0}, "on_each_pair's_order": {"agree": 3, "disagree": 0}, "mean_difference": 0.847, "mean_absolute_difference_as_percent_of_the_mean_size": 29.6, "mean_absolute_difference_in_changes_between_members_as_percent_of_their_mean_size": 18.2}, "LDA against r²SCAN+rVV10": {"on_each_member's_sign": {"agree": 2, "disagree": 0}, "on_each_pair's_order": {"agree": 1, "disagree": 0}, "mean_difference": -0.425, "mean_absolute_difference_as_percent_of_the_mean_size": 14.7, "mean_absolute_difference_in_changes_between_members_as_percent_of_their_mean_size": 9.1}}}, {"quantity": "the barrier to uniform reversal by the layered hexagonal structure, in meV per formula unit", "methods_and_checks": ["DFT, from structures that the learned potential PET-MAD proposed. Each semilocal functional has its own relaxations, and any other method is a single point on those of r²SCAN+rVV10. A film is a bulk cell, strained from its own composition's stress-free wurtzite phase. A barrier is its top over the starting state, so it leaves out the larger climb from any lower structure on the way. Barriers have no measured values. The nearest checks against measurements follow, for r²SCAN+rVV10. The steepest slope of a uniform reversal's energy against its polarisation, in stress-free cells, against alloy films' coercive fields: 4.0 times as large on 9 values (mark 50%). This missed our marks. In clamped AlScN it's 6 times. Films switch by nuclei and moving walls. That slope's relative changes, against those of coercive fields: the changes are 39% off; 12 of 14 go the right way. This met our marks."], "members": [{"member": "Hf", "note": "The wurtzite phase isn't kept in LDA. Its own record lists a doubt. In PBEsol, the reversed state of the route by the layered hexagonal structure had 1 of its 24 columns turn back.", "r²SCAN+rVV10": 99.1, "r²SCAN": 108.8, "HSE06": 100.4}, {"member": "Zr", "note": "Its own record lists a doubt. In PBEsol, the reversed state of the route by the layered hexagonal structure had 1 of its 24 columns turn back. In LDA, the reversed state of the route by the layered hexagonal structure had 1 of its 24 columns turn back.", "r²SCAN+rVV10": 103.5, "r²SCAN": 112.9, "HSE06": 101.7}, {"member": "Si", "r²SCAN+rVV10": 171.2, "r²SCAN": 181.3, "PBEsol": 134.2, "LDA": 127.9, "HSE06": 171.7}], "agreement": {"margin": 2.0, "all methods": {"on_each_member's_sign": {"agree": 3, "disagree": 0}, "on_each_pair's_order": {"agree": 2, "disagree": 0, "too_close_to_tell": 1}}, "r²SCAN against r²SCAN+rVV10": {"on_each_member's_sign": {"agree": 3, "disagree": 0}, "on_each_pair's_order": {"agree": 3, "disagree": 0}, "mean_difference": 9.73, "mean_absolute_difference_as_percent_of_the_mean_size": 7.8, "mean_absolute_difference_in_changes_between_members_as_percent_of_their_mean_size": 1.0}, "HSE06 against r²SCAN+rVV10": {"on_each_member's_sign": {"agree": 3, "disagree": 0}, "on_each_pair's_order": {"agree": 2, "disagree": 0, "too_close_to_tell": 1}, "mean_difference": 0.0, "mean_absolute_difference_as_percent_of_the_mean_size": 1.0, "mean_absolute_difference_in_changes_between_members_as_percent_of_their_mean_size": 4.3}}}, {"quantity": "the barrier on the lowest free path found, in meV per formula unit", "methods_and_checks": ["DFT, from structures that the learned potential PET-MAD proposed. Each semilocal functional has its own relaxations, and any other method is a single point on those of r²SCAN+rVV10. A film is a bulk cell, strained from its own composition's stress-free wurtzite phase. A barrier is its top over the starting state, so it leaves out the larger climb from any lower structure on the way. On a free path the rows of atoms needn't reverse in step, so its barrier depends on the cell's size. The main method is r²SCAN+rVV10. The other methods have only the saddle that is highest in the main one. Barriers have no measured values. The nearest checks against measurements follow, for r²SCAN+rVV10. The steepest slope of a uniform reversal's energy against its polarisation, in stress-free cells, against alloy films' coercive fields: 4.0 times as large on 9 values (mark 50%). This missed our marks. In clamped AlScN it's 6 times. Films switch by nuclei and moving walls. That slope's relative changes, against those of coercive fields: the changes are 39% off; 12 of 14 go the right way. This met our marks."], "members": [{"member": "Hf", "note": "The wurtzite phase isn't kept in LDA.", "r²SCAN+rVV10": 37.6, "r²SCAN": 38.0, "PBEsol": 32.1, "HSE06": 36.1}, {"member": "Zr", "r²SCAN+rVV10": 39.6, "r²SCAN": 40.1, "PBEsol": 33.3, "LDA": 32.7, "HSE06": 37.6}, {"member": "Si", "r²SCAN+rVV10": 56.8, "r²SCAN": 56.0, "PBEsol": 52.5, "LDA": 53.2, "HSE06": 55.2}], "agreement": {"margin": 2.0, "all methods": {"on_each_member's_sign": {"agree": 3, "disagree": 0}, "on_each_pair's_order": {"agree": 2, "disagree": 0, "too_close_to_tell": 1}}, "r²SCAN against r²SCAN+rVV10": {"on_each_member's_sign": {"agree": 3, "disagree": 0}, "on_each_pair's_order": {"agree": 2, "disagree": 0, "too_close_to_tell": 1}, "mean_difference": 0.0333, "mean_absolute_difference_as_percent_of_the_mean_size": 1.3, "mean_absolute_difference_in_changes_between_members_as_percent_of_their_mean_size": 6.8}, "PBEsol against r²SCAN+rVV10": {"on_each_member's_sign": {"agree": 3, "disagree": 0}, "on_each_pair's_order": {"agree": 2, "disagree": 0, "too_close_to_tell": 1}, "mean_difference": -5.37, "mean_absolute_difference_as_percent_of_the_mean_size": 12.0, "mean_absolute_difference_in_changes_between_members_as_percent_of_their_mean_size": 10.4}, "HSE06 against r²SCAN+rVV10": {"on_each_member's_sign": {"agree": 3, "disagree": 0}, "on_each_pair's_order": {"agree": 2, "disagree": 0, "too_close_to_tell": 1}, "mean_difference": -1.7, "mean_absolute_difference_as_percent_of_the_mean_size": 3.8, "mean_absolute_difference_in_changes_between_members_as_percent_of_their_mean_size": 2.6}, "LDA against r²SCAN+rVV10": {"on_each_member's_sign": {"agree": 2, "disagree": 0}, "on_each_pair's_order": {"agree": 1, "disagree": 0}, "mean_difference": -5.25, "mean_absolute_difference_as_percent_of_the_mean_size": 10.9, "mean_absolute_difference_in_changes_between_members_as_percent_of_their_mean_size": 19.2}}}, {"quantity": "the polarisation that reverses by the layered hexagonal structure, in μC/cm²", "methods_and_checks": ["DFT, from structures that the learned potential PET-MAD proposed. Each semilocal functional has its own relaxations, and any other method is a single point on those of r²SCAN+rVV10. A film is a bulk cell, strained from its own composition's stress-free wurtzite phase. The nearest checks against measurements follow, for r²SCAN+rVV10. The polarisation, against the remanent one of AlScN, AlBN, AlYN, AlGdN, GaScN and ZnMgO films: 7% off on 15 values (mark 10%); the changes are 37% off; 6 of 6 go the right way. This met our marks."], "members": [{"member": "Hf", "note": "The wurtzite phase isn't kept in LDA. Its own record lists a doubt. In PBEsol, the reversed state of the route by the layered hexagonal structure had 1 of its 24 columns turn back.", "r²SCAN+rVV10": 86.8, "r²SCAN": 88.5}, {"member": "Zr", "note": "Its own record lists a doubt. In PBEsol, the reversed state of the route by the layered hexagonal structure had 1 of its 24 columns turn back. In LDA, the reversed state of the route by the layered hexagonal structure had 1 of its 24 columns turn back.", "r²SCAN+rVV10": 87.0, "r²SCAN": 88.6}, {"member": "Si", "r²SCAN+rVV10": 104.9, "r²SCAN": 105.7, "PBEsol": 102.6, "LDA": 103.0}], "agreement": {"margin": 0.3, "all methods": {"on_each_member's_sign": {"agree": 3, "disagree": 0}, "on_each_pair's_order": {"agree": 2, "disagree": 0, "too_close_to_tell": 1}}, "r²SCAN against r²SCAN+rVV10": {"on_each_member's_sign": {"agree": 3, "disagree": 0}, "on_each_pair's_order": {"agree": 2, "disagree": 0, "too_close_to_tell": 1}, "mean_difference": 1.37, "mean_absolute_difference_as_percent_of_the_mean_size": 1.5, "mean_absolute_difference_in_changes_between_members_as_percent_of_their_mean_size": 5.0}}}]}